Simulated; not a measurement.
{"formula": "SrTaO2N", "space_group": "I4/mcm", "property": "dielectric response", "method": {"name": "r²SCAN perturbation theory, at 0 K", "program": "dft", "known_error": "In our tests against measurements, in r²SCAN, electronic permittivities over 5, in transition metals' compounds, were typically 16% too high (12 crystals)."}, "notes": ["In our tests on crystals that have gaps under 1.5 eV and no Pb or Bi, the electronic permittivity was up to 40% off.", "The indices and the reflectance, at normal incidence, hold well below the gap and above the vibrations, and the polarisability is by Clausius and Mossotti's relation. A single permittivity is a mean over directions, and the single index and the reflectance follow from the mean electronic permittivity. The principal indices are listed lowest first, and the birefringence is their spread.", "Tensors have x along a and y in the plane of a and b, and a Born tensor is that of the atom at its site's listed position, with a row for each direction of the field.", "The listed frequencies are harmonic, at Γ and transverse, with each degenerate set given once, and a negative one is imaginary. Stability away from Γ wasn't calculated.", "The values leave out spin–orbit coupling.", "The remaining notes are on the crystal's structure and ground state.", "A real form can lie above another if it is made at high pressure or temperature. DFT can also misrank two forms, as r²SCAN puts rutile above anatase, and hcp Co above bcc.", "The gap in r²SCAN is typically 20 to 30% too narrow, by our tests."], "caution": "Some of these results are doubtful; see the notes after them.", "structure": {"cell": {"a": 5.621, "c": 8.191}, "sites": [["Sr", "4b", 0, 0.5, 0.25], ["Ta", "4c", 0, 0, 0], ["O", "8h", 0.2026, 0.7026, 0], ["N", "4a", 0, 0, 0.25]], "relaxed_in": "r²SCAN", "starting_structure": "a calculated one from the Materials Project"}, "values": {"static_permittivity": null, "electronic_permittivity": 7.28, "ionic_permittivity": null, "refractive_index": 2.7, "principal_refractive_indices": [2.396, 2.396, 3.22], "birefringence": 0.825, "reflectance_below_the_gap": 0.211, "electronic_polarisability_Å3_per_formula_unit": 10.5, "static_permittivity_tensor": null, "electronic_permittivity_tensor": [[5.74, 0, 0], [0, 5.74, 0], [0, 0, 10.4]], "born_charges_e": [{"site": "Sr", "mean": 2.43, "tensor": [[2.55, 0, 0], [0, 2.55, 0], [0, 0, 2.18]]}, {"site": "Ta", "mean": 9.15, "tensor": [[7.46, -0.68, 0], [0.68, 7.46, 0], [0, 0, 12.52]]}, {"site": "O", "mean": -3.38, "tensor": [[-3.72, 1.95, 0], [1.95, -3.72, 0], [0, 0, -2.69]]}, {"site": "N", "mean": -4.82, "tensor": [[-2.57, 0, 0], [0, -2.57, 0], [0, 0, -9.32]]}], "infrared_active_frequencies_cm-1": [-256, -62, 141, 178, 221, 266, 549, 562], "permittivity_that_each_adds": null, "other_optical_frequencies_cm-1": [138, 159, 163, 229, 248, 327, 425, 481, 561, 581, 916], "highest_polar_longitudinal_frequency_cm-1": 798}, "ground_state": {"method": "r²SCAN", "program": "dft", "energy_above_hull_meV_per_atom": 48, "magnetic_order": "none"}, "notes_on_the_results": {"notes": ["The least direct gap is only 1.20 eV in r²SCAN, whose gaps are usually too narrow, so the electronic permittivity and the figures that follow from it may be too large. In our tests r²SCAN's ε∞ was 7% above measurement in GaAs, but 29% in Cu₂O, whose band edge has d states.", "The static permittivity is too unsure to count as a result. A vibration at Γ is imaginary, at 256i cm⁻¹, so in r²SCAN the crystal would distort, unless zero-point motion or heat holds it. The ions' response holds only at a minimum. Moving the atoms along the vibration at 256i cm⁻¹ would lower the space group to I4cm. From the electrons and the real vibrations alone, the static permittivity would be 11.5 in the plane of a and b and 23.8 along c, with a mean of 15.6.", "The lowest optical vibration's kinetic energy is 37% O, 35% N and 26% Ta, and the highest one's 54% N and 46% O.", "The structure's symmetry forbids piezoelectricity.", "The remaining notes are on the crystal's structure and ground state.", "The crystal lies 48 meV per atom above another structure of this formula, one from the Materials Project in space group Pmc2_1."]}, "run_times": {"this_property": ["r²SCAN DFPT Γ-point phonons, permittivity and Born charges with their ground state (10 atoms, 200 k-points, 8×8×8 k-mesh for the density and further k-points of its own for the field's response): 44 s on 16 vCPUs (AMD EPYC)."]}}